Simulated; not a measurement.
{"formula": "La4Ag3Au", "space_group": "P4/mmm", "property": "plasma frequency and Fermi velocity", "method": {"name": "r²SCAN", "program": "The DFT code and BoltzTraP2 26.3.1", "known_error": "In our tests on 28 metals, its plasma frequencies missed the measured ones by 13% in the median and were mostly too high, most of all in the magnets Fe and FeSn, at 1.7 and 2.6 times the measured."}, "notes": ["BoltzTraP2 interpolated the bands from 98 irreducible k-points. The sums over the Fermi surface are at 300 K, without spin–orbit coupling. The plasma frequency is Drude's, unscreened. All electrons are taken to have one mean free path λ, which isn't calculated. Correlations that make electrons heavier are left out."], "caution": "The crystal's structure or ground state is in some doubt; see the notes after the results.", "structure": {"cell": {"a": 3.806, "c": 15.226}, "sites": [["La", "2g", 0, 0, 0.1263], ["La", "2g", 0, 0, 0.3798], ["Ag", "1c", 0.5, 0.5, 0], ["Ag", "2h", 0.5, 0.5, 0.2498], ["Au", "1d", 0.5, 0.5, 0.5]], "relaxed_in": "r²SCAN", "starting_structure": "a calculated one from the Alexandria database"}, "values": {"plasma_frequency_eV": 4.68, "rms_fermi_velocity_1e5_m_per_s": 5.63, "resistivity_times_mean_free_path_1e-16_ohm_m2": 13.3, "lowest_plasma_frequency_eV": 4.17, "highest_plasma_frequency_eV": 4.92, "resistivity_times_mean_free_path_along_best_axis_1e-16_ohm_m2": 12.0, "resistivity_times_mean_free_path_along_worst_axis_1e-16_ohm_m2": 16.8}, "ground_state": {"method": "r²SCAN", "program": "dft", "energy_above_hull_meV_per_atom": 21, "magnetic_order": "none"}, "notes_on_the_results": {"notes": ["The plasma frequency is 4.92 eV in the ab plane and 4.17 along c, with a root mean square of 4.68. On their own k-mesh, these sums have 0.73 states per eV and atom at the Fermi level.", "The resistivity times λ is 12.0 × 10⁻¹⁶ Ω m² in the ab plane and 16.8 along c, with a harmonic mean of 13.3.", "The remaining notes are on the crystal's structure and ground state.", "The crystal lies 21 meV per atom above another structure of this formula, one from OQMD in space group Pm."]}, "run_times": {"this_property": ["r²SCAN single point with band energies, 2 runs (8 atoms, 200 k-points): 38 s (bands at 45 k-points) and 48 s (bands at 98 k-points) on 4 vCPUs (Intel Xeon).", "r²SCAN single point with band energies (8 atoms, 200 k-points, bands at 320 k-points): 26 s on 16 vCPUs (AMD EPYC).", "BoltzTraP2, band interpolation and Boltzmann transport, 2 runs (8 atoms): 5 s (8 bands, 45 irreducible k-points) and 6 s (9 bands, 98 irreducible k-points) on 4 vCPUs (Intel Xeon).", "Together these used 13 vCPU-minutes."]}}